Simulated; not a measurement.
{"formula": "SrLa4ON4", "space_group": "I4/m", "property": "phonon spectrum", "method": {"name": "harmonic phonons by finite displacements in r²SCAN", "program": "Our DFT code for the forces and phonopy 4.13 for the interpolation, with our own scripts for the force constants and sums", "known_error": "In our tests of r²SCAN, 11 of 136 crystals with a measured structure had an imaginary mode, and in 7 crystals whose lowest mode was at 20i to 73i cm⁻¹, VASP's lay within 9 cm⁻¹ of it."}, "notes": ["The force constants are from frozen waves at 4 distinct wavevectors, on a superlattice that is at least 10 Å across.", "The LO–TO splitting is from Born charges and ε∞ found by perturbation theory in our DFT code with r²SCAN.", "The optical frequencies at Γ are without the shift of the longitudinal modes.", "The zone's boundary is listed only where a wave doubles the cell.", "The dispersion's lines are in the reciprocal axes of the conventional cell, and run from Γ up to the wave that doubles the primitive cell. A point with * is interpolated, which is least sure for the lowest branches, and can make a real mode imaginary. At ζ = 0 the longitudinal modes have their shift for that direction.", "A negative frequency is an imaginary one.", "Wavevectors q are in the reciprocal axes of the conventional cell. After ≡ comes the shortest equivalent one."], "caution": "Some of these results are doubtful; see the notes after them.", "values": {"has_imaginary_modes": true, "most_imaginary_frequency_cm-1": -65, "most_imaginary_at": "Γ", "highest_frequency_cm-1": 486, "optical_frequencies_at_gamma_cm-1": [-65, 31, 31, 105, 107, 110, 114, 114, 120, 120, 140, 140, 159, 159, 167, 211, 211, 233, 237, 240, 244, 244, 254, 344, 375, 375, 403], "highest_longitudinal_frequency_at_gamma_cm-1": 477, "frequencies_at_zone_boundary_cm-1": {"q = (1/2, 1/2, 0)": [51, 61, 64, 70, 91, 102, 102, 119, 119, 124, 131, 131, 138, 142, 144, 147, 157, 172, 174, 192, 212, 227, 232, 254, 256, 286, 364, 371, 449, 476], "q = (1/2, 0, 1/2)": [69, 72, 80, 81, 90, 96, 97, 110, 112, 132, 162, 164, 168, 175, 182, 206, 216, 226, 230, 231, 240, 257, 261, 267, 271, 358, 442, 446, 472, 485], "q = (0, 0, 1) ≡ (1, 0, 0)": [73, 81, 81, 84, 84, 87, 101, 105, 110, 110, 125, 143, 146, 146, 152, 152, 168, 168, 168, 170, 185, 206, 214, 230, 230, 280, 392, 427, 427, 435]}, "dispersion_cm-1": {"(ζ, 0, 0)": {"ζ = 0": [-65, 0, 0, 0, 31, 105, 107, 110, 114, 114, 117, 120, 140, 140, 155, 159, 167, 211, 211, 233, 237, 240, 241, 244, 254, 344, 369, 375, 403, 477], "ζ = 1/2*": [41, 47, 79, 91, 94, 95, 99, 103, 108, 116, 120, 125, 133, 137, 144, 149, 174, 175, 196, 199, 205, 230, 236, 259, 267, 279, 329, 390, 450, 474], "ζ = 1": [73, 81, 81, 84, 84, 87, 101, 105, 110, 110, 125, 143, 146, 146, 152, 152, 168, 168, 168, 170, 185, 206, 214, 230, 230, 280, 392, 427, 427, 435]}, "(ζ, ζ, 0)": {"ζ = 0": [-65, 0, 0, 0, 31, 105, 107, 110, 114, 114, 117, 120, 140, 140, 155, 159, 167, 211, 211, 233, 237, 240, 241, 244, 254, 344, 369, 375, 403, 477], "ζ = 1/4*": [14, 30, 64, 72, 89, 94, 94, 101, 109, 119, 120, 129, 132, 138, 148, 164, 168, 179, 203, 208, 229, 239, 244, 252, 252, 294, 349, 396, 429, 477], "ζ = 1/2": [51, 61, 64, 70, 91, 102, 102, 119, 119, 124, 131, 131, 138, 142, 144, 147, 157, 172, 174, 192, 212, 227, 232, 254, 256, 286, 364, 371, 449, 476]}, "(0, 0, ζ)": {"ζ = 0": [0, 0, 0, 31, 31, 105, 107, 110, 114, 114, 120, 120, 138, 140, 159, 159, 167, 211, 211, 233, 237, 240, 244, 244, 254, 344, 375, 375, 403, 469], "ζ = 1/2*": [76, 76, 81, 89, 89, 89, 100, 110, 113, 113, 134, 172, 172, 179, 193, 193, 204, 237, 237, 241, 242, 252, 258, 266, 266, 377, 447, 457, 457, 474], "ζ = 1": [73, 81, 81, 84, 84, 87, 101, 105, 110, 110, 125, 143, 146, 146, 152, 152, 168, 168, 168, 170, 185, 206, 214, 230, 230, 280, 392, 427, 427, 435]}}, "density_of_states": {"bin_width_cm-1": 25, "percent_of_modes": [0, 2, 5, 13, 12, 9, 9, 8, 7, 10, 7, 2, 1, 1, 1, 1, 2, 3, 3, 3], "percent_imaginary": 0.1}, "mean_frequency_cm-1": null, "zero_point_energy_meV_per_atom": null, "vibrational_entropy_J_per_K_mol_atoms": null, "isochoric_heat_capacity_J_per_K_mol_atoms": null}, "structure": {"cell": {"a": 8.378, "c": 5.26}, "sites": [["Sr", "2a", 0, 0, 0], ["La", "8h", 0.1967, 0.3998, 0], ["O", "2b", 0, 0, 0.5], ["N", "8h", 0.1035, 0.6848, 0]], "relaxed_in": "r²SCAN", "starting_structure": "a calculated one, made by putting other elements into a structure from the Materials Project or the Crystallography Open Database and relaxing it with the learned potential PET-OMat"}, "ground_state": {"method": "r²SCAN", "program": "our DFT code", "energy_above_hull_meV_per_atom": 20, "magnetic_order": "none"}, "notes_on_the_results": {"notes": ["There are imaginary modes at 1 of the 4 wavevectors that were calculated. The lowest calculated mode is 65i cm⁻¹ at Γ. It has 81% of its kinetic energy on N and 12% on La, and moves the atoms mostly along c. N moves furthest. So the crystal would distort at 0 K, unless zero-point motion prevents it. Heat can make such a structure stable, which harmonic phonons can't show.", "The sums over the modes don't count as values, since they need every mode to be real. With every imaginary mode taken as a real one of the same size, the sums over the zone give a mean frequency of 200 cm⁻¹, a zero-point energy of 37.2 meV per atom, and at 298 K an entropy of 31.2 and a heat capacity of 22.7 J/(K·mol of atoms).", "The remaining notes are on the crystal's structure and ground state.", "At its size, the gap in r²SCAN is typically 20 to 40% too narrow, by our tests, and can be under half the real one."]}, "run_times": {"this_property": ["Our DFT code, r²SCAN single point (10 atoms, 360 k-points): 24 s on 4 vCPUs (AMD EPYC).", "Our DFT code, r²SCAN single point, 45 runs: from 15 s (10 atoms, 360 k-points) to 42 s (20 atoms, 180 k-points) on 16 vCPUs (AMD EPYC), summing to 22 min.", "Our DFT code, r²SCAN DFPT permittivity and Born charges with their ground state (10 atoms, 160 k-points, further k-points of its own for the field's response): 52 s on 16 vCPUs (AMD EPYC).", "phonopy, phonon spectrum and thermal properties from given force constants (10 atoms): 5 s on 4 vCPUs (AMD EPYC).", "phonopy, phonon density of states from given force constants (10 atoms): 3 s on 4 vCPUs (AMD EPYC).", "phonopy, phonon dispersion from given force constants (10 atoms): 2 s on 4 vCPUs (AMD EPYC).", "Together these used 6.2 vCPU-hours."]}}